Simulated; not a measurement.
{"formula": "YInO3", "space_group": "P6_3cm", "property": "Seebeck coefficient against doping and temperature", "of": {"carriers": "electrons"}, "method": {"name": "Boltzmann equation at a constant relaxation time, on HSE06's bands with spin–orbit coupling, as our own script fitted them to its levels and r²SCAN's", "program": "The DFT code and BoltzTraP2 26.3.1", "known_error": "In our only tests with gaps over 1 eV in r²SCAN, on three oxides and TiCoSb, whose gaps reach 2.2 eV, it fell short of all 14 measured coefficients, typically by a third. Our checks add no k-points between the lines that a note describes, so a value can occasionally be off by several times what they show, above all where many bands cross near an edge, as in a supercell."}, "notes": ["Each mass is that of one parabolic band with as many electrons and the same conductivity or Seebeck coefficient.", "The values without an axis are for grains of all orientations side by side.", "While one sign of carrier conducts, the coefficient depends on how the relaxation time changes with energy, and not on its length. The second set of values has scattering in proportion to the density of states, which in doped crystals missed measurements by more, nearly always falling short, and sometimes had the wrong sign.", "The highest power factor is sought among the dopings of 10¹⁷ to 10²¹ per cm³ that give the coefficient the carriers' own sign, and leave the Fermi level within 0.5 eV of the gap.", "Doping only moves the Fermi level in the static crystal's bands, which is crude at 10²¹ per cm³. Phonon drag and polarons are left out, and whether the crystal can be so doped or so heated isn't calculated.", "The remaining notes are on the crystal's structure and ground state.", "The gap in r²SCAN is typically 20 to 30% too narrow, by our tests."], "caution": "Some of these results are doubtful; see the notes after them.", "structure": {"cell": {"a": 6.288, "c": 12.27}, "sites": [["Y", "2a", 0, 0, 0], ["Y", "4b", "1/3", "2/3", 0.0356], ["In", "6c", 0.3334, 0, 0.2702], ["O", "2a", 0, 0, 0.3022], ["O", "4b", "1/3", "2/3", 0.2422], ["O", "6c", 0.3059, 0, 0.0991], ["O", "6c", 0.3622, 0, 0.4397]], "relaxed_in": "r²SCAN", "starting_structure": "a measured one from the Crystallography Open Database"}, "values": {"net_doping_per_cm3": [1e+18, 1e+19, 1e+20, 1e+21], "seebeck_coefficient_microvolt_per_K": {"300 K": [-372, -185, -57, null], "600 K": [-465, -271, -107, null], "900 K": [-521, -325, -147, null]}, "seebeck_coefficient_with_scattering_by_density_of_states_microvolt_per_K": {"300 K": [-327, -143, -34, null], "600 K": [-414, -222, -69, null], "900 K": [-467, -272, -101, null]}, "seebeck_coefficient_by_axis_microvolt_per_K": {"a": {"300 K": [-372, -185, -58, null], "600 K": [-465, -271, -108, null], "900 K": [-521, -325, -148, null]}, "c": {"300 K": [-372, -186, -55, null], "600 K": [-465, -271, -105, null], "900 K": [-520, -324, -146, null]}}, "conductivity_over_relaxation_time_1e18_per_ohm_m_s": {"300 K": [0.07, 0.69, 6.3, null], "600 K": [0.066, 0.66, 6.2, null], "900 K": [0.064, 0.63, 6.0, null]}, "conductivity_over_relaxation_time_by_axis_1e18_per_ohm_m_s": {"a": {"300 K": [0.071, 0.71, 6.4, null], "600 K": [0.068, 0.67, 6.3, null], "900 K": [0.065, 0.65, 6.2, null]}, "c": {"300 K": [0.067, 0.66, 6.1, null], "600 K": [0.064, 0.63, 5.9, null], "900 K": [0.061, 0.6, 5.7, null]}}, "fermi_level_above_the_conduction_band_bottom_eV": {"300 K": [-0.05, 0.03, 0.19, null], "600 K": [-0.15, -0.02, 0.17, null], "900 K": [-0.27, -0.09, 0.15, null]}, "conductivity_mass_in_electron_masses": {"300 K": [0.4, 0.41, 0.45, null], "600 K": [0.42, 0.43, 0.46, null], "900 K": [0.44, 0.45, 0.47, null]}, "seebeck_mass_in_electron_masses": {"300 K": [0.39, 0.39, 0.41, null], "600 K": [0.4, 0.4, 0.42, null], "900 K": [0.41, 0.41, 0.43, null]}, "highest_power_factor_over_relaxation_time_1e10_W_per_m_K2_s": {"300 K": 2.5, "600 K": 7.2, "900 K": 13}, "doping_at_that_power_factor_per_cm3": {"300 K": 2e+19, "600 K": 7e+19, "900 K": 1e+20}, "seebeck_coefficient_at_that_power_factor_microvolt_per_K": {"300 K": -127, "600 K": -130, "900 K": -134}, "gap_of_these_bands_eV": 3.57}, "ground_state": {"method": "r²SCAN", "program": "dft", "energy_above_hull_meV_per_atom": 4, "magnetic_order": "none"}, "notes_on_the_results": {"notes": ["The bands are r²SCAN's, corrected by a fit to HSE06's own levels at 36 k-points. Near the edges the fit misses a point that is left out of it by about 5 meV, on average.", "The bands have a gap of 3.57 eV, against a gap of 2.64 eV in r²SCAN with spin–orbit coupling.", "The sums count the calculated bands' states within 1.2 eV of the band edges, with BoltzTraP2's limit on the Fermi function's argument (fd._FD_XMAX) set to 60. For the second set, our script finds the mean squared velocity at each energy in bins of 0.005 meV, on up to eight randomly shifted k-meshes.", "BoltzTraP2 interpolated the bands from 168 k-points that symmetry leaves distinct, and misses further points near the edges by about 3 meV. The crystal's lattice planes lie up to 12.3 Å apart, so each k-point near a band edge was put on a line of 12 across the zone, at right angles to those planes. As a check, the sums were repeated with lines of half as many, and with a Fourier series that is smoother from one line to the next, each time with other random shifts. That changes the given tables of Seebeck coefficients and conductivities by 5% or less, with a coefficient's size taken as at least 86 μV/K and at most 500.", "A null Seebeck coefficient at one doping is where the Fermi level would lie over 0.5 eV beyond the gap, which wasn't calculated.", "The remaining notes are on the crystal's structure and ground state.", "Learned potentials relaxed some other structures of this formula and put them higher, and DFT didn't calculate them, so one may still be lower."]}, "run_times": {"this_property": ["r²SCAN+SOC single point with band energies, 8 runs (30 atoms, 32 k-points): from 23 s (bands at 6 k-points) to 5.2 min (bands at 51 k-points) on 16 vCPUs, summing to 11 min.", "Gaussian-process model of a hybrid's correction to the bands, 3 runs: 1 to 2 s each on 4 vCPUs (AMD EPYC), summing to 4 s.", "HSE06+SOC single point with band energies, 5 runs (30 atoms, 18 k-points, bands at 6 k-points, light settings): 8.8 to 21 min each on 16 vCPUs (AMD EPYC), summing to 63 min.", "BoltzTraP2, band interpolation and Boltzmann transport, 3 runs (30 atoms, 42 bands): from 34 s to 39 s (both of those: 168 irreducible k-points) on 4 vCPUs (Intel Xeon), summing to 1.8 min.", "Together these used 20 vCPU-hours."]}}